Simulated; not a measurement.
{"formula": "Cs2Pb2O3", "space_group": "I2_13", "property": "lattice thermal conductivity", "of": {"temperature_K": 300}, "method": {"name": "the phonons' Boltzmann equation with three-phonon, four-phonon and isotope scattering, and wave-like tunnelling between branches, on forces from r²SCAN+rVV10", "program": "The DFT code, phono3py 4.13 and FourPhonon 1.3, with our own scripts for the force constants", "known_error": "In our test of r²SCAN near 300 K on 7 crystals with such strongly damped phonons, it was typically a factor of 1.4 from the measured value, and mostly too low."}, "notes": ["The crystal is taken as perfectly ordered, and any mixing of its elements on one kind of site, as in a solid solution, would usually lower the conductivity, and greatly if their masses differ widely.", "The conductivity is a mean over directions, for the perfect lattice as it is at 0 K, whether or not that survives to this temperature.", "The force constants were fitted to the forces in 86 randomly displaced supercells, with Born charges found by perturbation theory with r²SCAN.", "The strongest bonds set the cubic forces' share, which says little of a loosely held atom.", "The carriers' medians are weighted by the heat that each mode carries, and that of the free path needn't be the product of the other two. These medians follow whichever modes still carry the heat, so more scattering can raise them.", "Branches are counted from the lowest at each wavevector.", "The phonons' mesh has 729 wavevectors, and a listed mode's share of the heat is that of all its equivalent wavevectors together. The modes nearest Γ also stand for the longer waves that the mesh misses, so their shares, and those of the lowest frequencies, depend on the mesh.", "Tunnelling between branches is in the conductivity, and is left out of the shares of the heat and of the medians.", "Wavevectors q are in the reciprocal axes of the conventional cell.", "The vibrations are calculated without spin–orbit coupling, which can shift them with such heavy atoms.", "The remaining notes are on the crystal's structure and ground state.", "The gap in r²SCAN+rVV10 is typically 20 to 30% too narrow, by our tests.", "With spin–orbit coupling a gap in r²SCAN+rVV10 is usually too narrow, so it needn't be nearer the real one than the gap without."], "caution": "Some of these results are doubtful; see the notes after them.", "values": {"conductivity_W_per_m_K": 1.1, "isotopically_pure_conductivity_W_per_m_K": 1.1, "conductivity_in_100_nm_grains_W_per_m_K": 0.81, "frequency_below_which_heat_is_carried_in_100_nm_grains_cm-1": {"50%": 24, "90%": 76}, "percent_of_heat_by_the_lowest_three_branches_in_100_nm_grains": 83, "lattice_thermal_diffusivity_mm2_per_s": 0.73, "isochoric_heat_capacity_MJ_per_m3_K": 1.45, "heat_carriers": {"median_free_path_nm": 28, "median_speed_km_per_s": 1.3, "median_lifetime_ps": 19, "percent_of_heat_capacity_that_carries_half_the_heat": 0.89}, "frequency_below_which_heat_is_carried_cm-1": {"50%": 20, "90%": 51}, "percent_of_heat_by_frequency_cm-1": {"0 to 20": 51, "20 to 40": 36, "40 to 60": 3, "60 to 80": 2, "80 to 100": 0, "100 to 120": 0, "120 to 140": 1, "140 to 160": 1, "over 160": 5}, "percent_of_heat_by_branch": {"1": 38, "2": 24, "3": 25, "4": 1, "5": 1, "6": 1, "7 to 42": 9}, "modes_that_carry_the_most_heat": [{"branch": 3, "at": "q = (1/9, 1/9, 0)", "equivalent_wavevectors": 12, "frequency_cm-1": 15, "speed_km_per_s": 2.4, "lifetime_ps": 43, "percent_of_heat": 9.4}, {"branch": 2, "at": "q = (1/9, 1/9, 0)", "equivalent_wavevectors": 12, "frequency_cm-1": 9, "speed_km_per_s": 1.5, "lifetime_ps": 60, "percent_of_heat": 5.3}, {"branch": 1, "at": "q = (1/9, 1/9, 0)", "equivalent_wavevectors": 12, "frequency_cm-1": 4, "speed_km_per_s": 0.81, "lifetime_ps": 210, "percent_of_heat": 5.1}, {"branch": 3, "at": "q = (2/9, 1/9, 1/9)", "equivalent_wavevectors": 24, "frequency_cm-1": 24, "speed_km_per_s": 2.1, "lifetime_ps": 19, "percent_of_heat": 5.0}, {"branch": 1, "at": "q = (2/9, 1/9, 1/9)", "equivalent_wavevectors": 24, "frequency_cm-1": 11, "speed_km_per_s": 1.2, "lifetime_ps": 51, "percent_of_heat": 3.9}, {"branch": 2, "at": "q = (2/9, 1/9, 1/9)", "equivalent_wavevectors": 24, "frequency_cm-1": 14, "speed_km_per_s": 1.5, "lifetime_ps": 30, "percent_of_heat": 3.7}, {"branch": 3, "at": "q = (2/9, 0, 0)", "equivalent_wavevectors": 6, "frequency_cm-1": 17, "speed_km_per_s": 2.0, "lifetime_ps": 42, "percent_of_heat": 2.6}, {"branch": 1, "at": "q = (1/3, 1/9, 0)", "equivalent_wavevectors": 12, "frequency_cm-1": 16, "speed_km_per_s": 1.8, "lifetime_ps": 29, "percent_of_heat": 2.3}], "heat_capacity_weighted_anharmonic_linewidth_percent_of_frequency": 5.0, "cubic_forces_at_classical_thermal_displacements_percent_of_harmonic": 24, "four_phonon_percent_of_heat_carrying_phonons_scattering": 13, "tunnelling_percent_of_conductivity": 17}, "structure": {"cell": {"a": 9.004}, "sites": [["Cs", "8a", 0.0064, 0.0064, 0.0064], ["Pb", "8a", 0.2405, 0.2405, 0.2405], ["O", "12b", 0.2588, 0, 0.25]], "relaxed_in": "r²SCAN+rVV10", "starting_structure": "a calculated one from the Materials Project"}, "ground_state": {"method": "r²SCAN+rVV10", "program": "dft", "energy_above_hull_meV_per_atom": 0, "magnetic_order": "none"}, "notes_on_the_results": {"notes": ["The conductivity would be 13% higher without four-phonon scattering, and unchanged in the relaxation-time approximation.", "Our own correction for the longest sound waves, which phono3py's mesh samples poorly, gives 10% of the conductivity.", "The grains' walls are taken to scatter every phonon. The conductivity in grains includes 0.18 W/(m K) of tunnelling, which was calculated again with the walls' scattering added to the modes' widths.", "Tunnelling isn't calculated again for the mean values without four-phonon scattering and with one isotope of each element, but is held at 0.18 W/(m K).", "By the fitted force constants, the lowest optical mode at Γ is 54 cm⁻¹, with 72% of its kinetic energy on Pb and 18% on Cs; and the lowest mode of the waves that double the cell, at N, is 19 cm⁻¹, moving the atoms mostly across the wavevector, with 60% of its kinetic energy on Pb and 33% on Cs. Under 40 cm⁻¹ the fit can be off by tens of cm⁻¹, and can hide a weak instability. A mode can be low because its atoms are heavy, so these shares needn't show which atom is held most loosely.", "At 300 K its phonons are strongly damped. Heat then also shifts their frequencies, which is left out, and can change the value by a third or more.", "A separate calculation of its harmonic spectrum, by frozen waves, found no imaginary mode at its own wavevectors."]}, "run_times": {"this_property": ["Drawing of randomly displaced supercells: 1 s on 4 vCPUs (AMD EPYC).", "r²SCAN+rVV10 single point, 78 runs: from 7 s (70 atoms, 2 k-points) to 69 s (70 atoms, 2×2×2 k-mesh) on 16 vCPUs, summing to 24 min.", "r²SCAN+rVV10 single point, 12 runs: from 13 s (42 atoms, 2 k-points) to 33 s (70 atoms, 1 k-point) on 4 vCPUs (Intel Xeon), summing to 4.1 min.", "r²SCAN DFPT permittivity and Born charges with their ground state (14 atoms, 4×4×4 k-mesh, further k-points of its own for the field's response): 37 s on 16 vCPUs (Intel Xeon).", "phono3py and FourPhonon, phonon Boltzmann transport with three-phonon scattering and randomly sampled four-phonon processes, after a fit of force constants to given forces (14 atoms, 729 three-phonon q-points): 2.9 min on 16 vCPUs (AMD EPYC).", "Together these used 7.6 vCPU-hours."]}}